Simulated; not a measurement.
{"subject": "Diffusion of Rh along the Σ3 (111)[1-10] symmetric tilt boundary of Cu (fcc)", "series": ["Solutes and the host's own atoms diffusing along the Σ3 (111)[1-10] symmetric tilt boundary of Cu (fcc), in which the moving element changes", "Diffusion of Rh along grain boundaries of Cu (fcc), in which the boundary changes", "Diffusion of Rh along the Σ3 (111)[1-10] symmetric tilt boundary of metals, in which the host changes"], "method": "Plane-wave PAW r²SCAN, at a cutoff of 450 eV, with no spin–orbit coupling, zero-point energy, tunnelling or entropy. The periodic cell has 144 sites and one defect, 8.8 Å from its images. Its size is fixed, as are the atoms at its second boundary, 12.4 Å away. The perfect crystal's cell has 108 sites, and meshes that are about as dense. A learned potential proposed the defect's forms and the hops between them, some of several atoms at once, within about 4.5 Å of the boundary. An optimiser of ours then relaxed on r²SCAN's forces the forms that might be lowest, and the forms and saddles of the lowest routes, aiming at 0.03 eV/Å, on 6 k-points and with a Gaussian smearing of 0.25 eV. Those runs had no spin. It passed by those of the host's hops that the potential, corrected by the case's DFT results, put about 0.3 eV or more under their route's top. Hops in which atoms pass from site to site in a ring round the cell were left out. Each relaxed hop was traced from end to end, in steps that move no atom by more than about 1 Å, so a short one may have no points but its ends and its top. No frequencies were calculated. Each energy is a single point on 35 k-points, with a search for lower electronic states, extrapolated from a smearing of 0.15 eV. There the program solves a few k-points and interpolates to the rest, and the search's trials take a coarser mesh. The other methods are such single points on r²SCAN's deciding structures, on 35 k-points, scaled to their own volume of Cu: PBEsol (360 eV, lengths × 0.9964) and RPBE (360 eV, lengths × 1.0269). Lengths, charges and moments are r²SCAN's. A route is a chain of hops that carries Rh on without end, at least partly along the named direction, and its migration barrier is its highest point over that defect's lowest form. A guest and its vacancy or extra atom travel together, within about half the cell's width, so routes on which they part are left out. Each activation energy counts from the lowest state in its own cell, so where the boundary binds the mover it can have a higher one than the crystal and still carry more. An activation energy adds the cost of forming that defect from the lowest state of Rh in the same cell, with the host's atoms taken from or given to the perfect crystal.", "known_errors": "In random cases without a gap, a second search, twice as hard and on another potential, changed the easiest direction's value by 0.03 eV on average (2% of the mean value), and by over 0.1 eV in 4 of 32, and the other direction's by 0.02 eV on average (1% of the mean value), and by over 0.1 eV in 3 of 32. In tests, mostly of metals' grain boundaries, a new search in a cell of about twice the area changed the easiest direction's value by 0.15 eV on average (8% of the mean value), and by over 0.1 eV in 7 of 12, and the other direction's by 0.13 eV on average (6% of the mean value), and by over 0.1 eV in 3 of 11. One ordered boundary or interface at 0 K isn't a real one, which is more disordered and has many routes.", "lab_check": "This sort missed its lab check, of activation energies in metals. Differences between guests in one metal were off by 0.41 eV, or 148% of their measured size. Differences between metals' self-diffusion were off by 0.50 eV, or 54% of their measured size. Most guests' measurements are of the triple product, which includes segregation, and were compared with the route's top over the guest in the perfect crystal. The median of three of our higher-energy boundaries stood for a polycrystal. Each was taken in its easiest direction, though a real polycrystal needs the harder ones too.", "clean_boundary": {"method": "r²SCAN", "crystal": "fcc", "sigma": 3, "disorientation_deg": 60.0, "energy_J_m2": 0.024, "excess_volume_A": -0.0, "work_of_separation_J_m2": 3.15, "roomiest_hole_radius_A": 1.79, "roomiest_hole_radius_in_the_bulk_A": 1.79, "repeat_in_coincidence_cells": 1, "found_by": "A search of 3,379 trials on interatomic potentials, ranked by the learned PET-MAD, varied the grains' slide, the boundary's number of atoms and its repeat, at the crystal's composition. r²SCAN relaxed the lowest candidates, and this is the lowest of those that ended soundly, or the simplest that ties with it."}, "in_the_perfect_crystal": [{"defect": "Rh on a site", "searched": {"PET-MAD": {"starts": 5, "forms": 1}, "r²SCAN": {"forms": 1}}, "forms": [{"form": "A", "Rh": {"neighbours_A": {"Cu": [2.56, 2.56, 2.56, 2.56, 2.56, 2.56, 2.56, 2.56, 2.56, 2.56, 2.56, 2.56]}, "next_atom_beyond_those_A": 3.58, "Voronoi_volume_A3": 11.9, "from_the_nearest_Cu_site_A": 0.0, "Bader_charge_e": -0.42}, "over_the_lowest_form_eV": {"r²SCAN": 0.0}}], "lowest_form_over_the_lowest_state_of_Rh_here_eV": {"r²SCAN": 0.0, "PBEsol": 0.0, "RPBE": 0.0}}, {"defect": "Rh in place of Cu, with one Cu vacancy", "searched": {"PET-MAD": {"starts": 20, "forms": 6, "paths": 9}, "r²SCAN": {"forms": 6, "paths": 1}}, "forms": [{"form": "A", "Rh": {"neighbours_A": {"Cu": [2.55, 2.55, 2.55, 2.55, 2.55, 2.55, 2.55, 2.55, 2.56, 2.56, 2.56, 2.56]}, "next_atom_beyond_those_A": 3.57, "Voronoi_volume_A3": 11.8, "from_the_nearest_Cu_site_A": 0.01, "Bader_charge_e": -0.44}, "emptiest_Cu_site_before_it_was_emptied": {"neighbours_A": {"Cu": [2.53, 2.53, 2.53, 2.53, 2.53, 2.53, 2.53, 2.53, 2.53, 2.53, 2.53, 2.53]}, "next_atom_beyond_those_A": 3.58, "Voronoi_volume_A3": 11.4}, "nearest_atom_to_that_site_now_A": 2.5, "Rh_to_that_A": 3.57, "over_the_lowest_form_eV": {"r²SCAN": 0.0}}, {"form": "B", "Rh": {"neighbours_A": {"Cu": [2.55, 2.55, 2.56, 2.56, 2.56, 2.56, 2.56, 2.56, 2.56, 2.56, 2.56, 2.56]}, "next_atom_beyond_those_A": 3.56, "Voronoi_volume_A3": 11.9, "from_the_nearest_Cu_site_A": 0.01, "Bader_charge_e": -0.43}, "emptiest_Cu_site_before_it_was_emptied": {"neighbours_A": {"Cu": [2.53, 2.53, 2.53, 2.53, 2.53, 2.53, 2.53, 2.53, 2.53, 2.53, 2.53, 2.53]}, "next_atom_beyond_those_A": 3.58, "Voronoi_volume_A3": 11.4}, "nearest_atom_to_that_site_now_A": 2.49, "Rh_to_that_A": 5.65, "over_the_lowest_form_eV": {"r²SCAN": 0.03}}, {"form": "C", "Rh": {"neighbours_A": {"Cu": [2.55, 2.55, 2.55, 2.56, 2.56, 2.56, 2.56, 2.56, 2.56, 2.56, 2.56, 2.59]}, "next_atom_beyond_those_A": 3.57, "Voronoi_volume_A3": 11.9, "from_the_nearest_Cu_site_A": 0.01, "Bader_charge_e": -0.42}, "emptiest_Cu_site_before_it_was_emptied": {"neighbours_A": {"Cu": [2.53, 2.53, 2.53, 2.53, 2.53, 2.53, 2.53, 2.53, 2.53, 2.53, 2.53, 2.53]}, "next_atom_beyond_those_A": 3.58, "Voronoi_volume_A3": 11.4}, "nearest_atom_to_that_site_now_A": 2.46, "Rh_to_that_A": 5.05, "over_the_lowest_form_eV": {"r²SCAN": 0.06}}, {"form": "D", "Rh": {"neighbours_A": {"Cu": [2.52, 2.53, 2.53, 2.53, 2.55, 2.55, 2.58, 2.58, 2.58, 2.58, 2.58]}, "next_atom_beyond_those_A": 3.5, "Voronoi_volume_A3": 12.8, "from_the_nearest_Cu_site_A": 0.06, "Bader_charge_e": -0.4}, "emptiest_Cu_site_before_it_was_emptied": {"neighbours_A": {"Cu": [2.53, 2.53, 2.53, 2.53, 2.53, 2.53, 2.53, 2.53, 2.53, 2.53, 2.53, 2.53]}, "next_atom_beyond_those_A": 3.58, "Voronoi_volume_A3": 11.4}, "nearest_atom_to_that_site_now_A": 2.47, "Rh_to_that_A": 2.47, "over_the_lowest_form_eV": {"r²SCAN": 0.07}}], "lowest_form_over_the_lowest_state_of_Rh_here_eV": {"r²SCAN": 1.14, "PBEsol": 1.24, "RPBE": 0.98}, "main_hops": [{"hop": 1, "between_forms": ["D", "D"], "atoms_that_move_A": [["Rh", 2.41]], "Rh_at_the_top": {"neighbours_A": {"Cu": [2.41, 2.41, 2.41, 2.41, 2.72, 2.73, 2.73, 2.73]}, "next_atom_beyond_those_A": 3.28, "Voronoi_volume_A3": 14.8, "Bader_charge_e": -0.29}, "top_over_its_two_ends_eV": {"r²SCAN": [1.18, 1.18]}, "top_over_the_lowest_form_eV": {"r²SCAN": 1.25}}], "lowest_route_in_any_direction": {"hops_in_a_repeat": 5, "repeat_A": 2.53, "highest_hop": 1, "migration_barrier_eV": {"r²SCAN": 1.25, "PBEsol": 1.26, "RPBE": 1.13}}}, {"defect": "Rh as an interstitial, or on a site beside an interstitial Cu atom", "not_calculated": "The learned potential put this defect's forms, and any routes that it found, over 1 eV above another's."}], "at_the_boundary": [{"defect": "Rh on a site", "searched": {"PET-MAD": {"starts": 15, "forms": 3}, "r²SCAN": {"forms": 3}}, "forms": [{"form": "A", "Rh": {"height_A": 4.12, "neighbours_A": {"Cu": [2.55, 2.55, 2.55, 2.56, 2.56, 2.56, 2.56, 2.56, 2.56, 2.56, 2.56, 2.56]}, "next_atom_beyond_those_A": 3.57, "Voronoi_volume_A3": 11.8, "from_the_nearest_Cu_site_A": 0.01, "Bader_charge_e": -0.42}, "over_the_lowest_form_eV": {"r²SCAN": 0.0}}, {"form": "B", "Rh": {"height_A": 0.0, "neighbours_A": {"Cu": [2.55, 2.55, 2.56, 2.56, 2.56, 2.56, 2.56, 2.56, 2.57, 2.57, 2.57, 2.57]}, "next_atom_beyond_those_A": 3.56, "Voronoi_volume_A3": 11.9, "from_the_nearest_Cu_site_A": 0.02, "Bader_charge_e": -0.42}, "over_the_lowest_form_eV": {"r²SCAN": 0.02}}], "lowest_form_over_the_lowest_state_of_Rh_here_eV": {"r²SCAN": 0.0, "PBEsol": 0.0, "RPBE": 0.0}}, {"defect": "Rh in place of Cu, with one Cu vacancy", "searched": {"PET-MAD": {"starts": 59, "forms": 28, "paths": 62}, "r²SCAN": {"forms": 27, "paths": 1, "further_tops_looked_at": 3}}, "forms": [{"form": "A", "Rh": {"height_A": 4.1, "neighbours_A": {"Cu": [2.55, 2.55, 2.55, 2.56, 2.56, 2.56, 2.56, 2.56, 2.56, 2.57, 2.57, 2.57]}, "next_atom_beyond_those_A": 3.55, "Voronoi_volume_A3": 11.9, "from_the_nearest_Cu_site_A": 0.03, "Bader_charge_e": -0.42}, "emptiest_Cu_site_before_it_was_emptied": {"height_A": 0.0, "neighbours_A": {"Cu": [2.53, 2.53, 2.53, 2.53, 2.53, 2.53, 2.53, 2.53, 2.53, 2.53, 2.53, 2.53]}, "next_atom_beyond_those_A": 3.58, "Voronoi_volume_A3": 11.4}, "nearest_atom_to_that_site_now_A": 2.46, "Rh_to_that_A": 4.35, "over_the_lowest_form_eV": {"r²SCAN": 0.0}}, {"form": "B", "Rh": {"height_A": 0.06, "neighbours_A": {"Cu": [2.52, 2.53, 2.53, 2.53, 2.55, 2.55, 2.58, 2.58, 2.58, 2.58, 2.59]}, "next_atom_beyond_those_A": 3.49, "Voronoi_volume_A3": 12.8, "from_the_nearest_Cu_site_A": 0.07, "Bader_charge_e": -0.4}, "emptiest_Cu_site_before_it_was_emptied": {"height_A": 2.07, "neighbours_A": {"Cu": [2.53, 2.53, 2.53, 2.53, 2.53, 2.53, 2.53, 2.53, 2.53, 2.53, 2.53, 2.53]}, "next_atom_beyond_those_A": 3.57, "Voronoi_volume_A3": 11.4}, "nearest_atom_to_that_site_now_A": 2.46, "Rh_to_that_A": 2.46, "over_the_lowest_form_eV": {"r²SCAN": 0.07}}, {"form": "C", "Rh": {"height_A": 2.01, "neighbours_A": {"Cu": [2.52, 2.52, 2.53, 2.53, 2.55, 2.55, 2.58, 2.58, 2.58, 2.58, 2.58]}, "next_atom_beyond_those_A": 3.5, "Voronoi_volume_A3": 12.8, "from_the_nearest_Cu_site_A": 0.07, "Bader_charge_e": -0.4}, "emptiest_Cu_site_before_it_was_emptied": {"height_A": 0.0, "neighbours_A": {"Cu": [2.53, 2.53, 2.53, 2.53, 2.53, 2.53, 2.53, 2.53, 2.53, 2.53, 2.53, 2.53]}, "next_atom_beyond_those_A": 3.58, "Voronoi_volume_A3": 11.4}, "nearest_atom_to_that_site_now_A": 2.46, "Rh_to_that_A": 2.46, "over_the_lowest_form_eV": {"r²SCAN": 0.08}}], "lowest_form_over_the_lowest_state_of_Rh_here_eV": {"r²SCAN": 1.15, "PBEsol": 1.25, "RPBE": 0.99}, "main_hops": [{"hop": 1, "between_forms": ["B", "C"], "atoms_that_move_A": [["Rh", 2.39]], "Rh_at_the_top": {"height_A": 1.02, "neighbours_A": {"Cu": [2.41, 2.41, 2.42, 2.42, 2.73, 2.73, 2.73, 2.73]}, "next_atom_beyond_those_A": 3.11, "Voronoi_volume_A3": 14.8, "Bader_charge_e": -0.29}, "top_over_its_two_ends_eV": {"r²SCAN": [1.09, 1.08]}, "top_over_the_lowest_form_eV": {"r²SCAN": 1.16}}], "lowest_route_along_[1-10]": {"hops_in_a_repeat": 6, "repeat_A": {"[1-10]": 1.26, "[11-2]": 2.19}, "highest_hop": 1, "migration_barrier_eV": {"r²SCAN": 1.16, "PBEsol": 1.17, "RPBE": 1.06}}, "lowest_route_along_[11-2]": {"hops_in_a_repeat": 6, "repeat_A": {"[1-10]": 1.26, "[11-2]": 2.19}, "highest_hop": 1, "migration_barrier_eV": {"r²SCAN": 1.16, "PBEsol": 1.17, "RPBE": 1.06}}}, {"defect": "Rh as an interstitial, or on a site beside an interstitial Cu atom", "not_calculated": "The learned potential put this defect's forms, and any routes that it found, over 1 eV above another's."}], "result": {"in the perfect crystal": {"carried_in_r²SCAN_by": "Rh in place of Cu, with one Cu vacancy", "activation_energy_eV": {"r²SCAN": 2.38, "PBEsol": 2.5, "RPBE": 2.11}}, "along [1-10]": {"carried_in_r²SCAN_by": "Rh in place of Cu, with one Cu vacancy", "activation_energy_eV": {"r²SCAN": 2.31, "PBEsol": 2.42, "RPBE": 2.05}}, "along [11-2]": {"carried_in_r²SCAN_by": "Rh in place of Cu, with one Cu vacancy", "activation_energy_eV": {"r²SCAN": 2.31, "PBEsol": 2.42, "RPBE": 2.05}}, "segregation_energy_eV_negative_if_bound": {"r²SCAN": 0.02, "PBEsol": 0.03, "RPBE": 0.01}, "easiest_top_over_the_lowest_state_in_the_perfect_crystal_eV": {"r²SCAN": 2.33, "PBEsol": 2.45, "RPBE": 2.06}, "easiest_direction_less_the_perfect_crystal_eV": {"r²SCAN": -0.07, "PBEsol": -0.07, "RPBE": -0.06}, "agreement": "The methods agree on the sign. In r²SCAN, PBEsol and RPBE the activation energy is lower along the boundary. They span 0.01 eV, or 14% of the largest.", "with_the_segregation_energy_counted": {"about": "That difference plus the segregation energy is the change in the activation energy of the flux of Rh, while it's dilute and in equilibrium with the perfect crystal. A strongly bound one soon fills its sites, and then gains less.", "easiest_direction_less_the_perfect_crystal_eV": {"r²SCAN": -0.05, "PBEsol": -0.05, "RPBE": -0.05}, "agreement": "In r²SCAN, PBEsol and RPBE the difference is within 0.05 eV of zero."}, "log10_rates": {"about": "The common logarithm of (kT/h) exp(−E/kT), per second, with that activation energy as E. The prefactor is assumed, and entropies and correlation are left out, so it may be off by a few powers of ten.", "at_100_C": {"easiest direction": {"r²SCAN": -18.3, "PBEsol": -19.8, "RPBE": -14.8, "spread": 5.0}, "perfect crystal": {"r²SCAN": -19.3, "PBEsol": -20.9, "RPBE": -15.6, "spread": 5.3}}, "at_400_C": {"easiest direction": {"r²SCAN": -4.1, "PBEsol": -5.0, "RPBE": -2.2, "spread": 2.8}, "perfect crystal": {"r²SCAN": -4.7, "PBEsol": -5.6, "RPBE": -2.7, "spread": 2.9}}}}, "structures": {"of": "Rh in place of Cu, with one Cu vacancy, at the boundary, relaxed in r²SCAN", "cell_A": [[7.5851, -4.3793, 0.0], [7.5851, 4.3793, 0.0], [0.0, 0.0, 24.7719]], "boundary_at_z_A": 12.39, "symbols": "Cu Cu Cu Cu Cu Cu Cu Cu Cu Cu Cu Cu Cu Cu Cu Cu Cu Cu Cu Cu Cu Cu Cu Cu Cu Cu Cu Cu Cu Cu Cu Cu Cu Cu Cu Cu Cu Cu Cu Cu Cu Cu Cu Cu Cu Cu Cu Cu Cu Cu Cu Cu Cu Cu Cu Cu Cu Cu Cu Cu Cu Cu Cu Cu Cu Cu Cu Cu Cu Cu Cu Cu Cu Cu Cu Cu Cu Cu Cu Cu Cu Cu Cu Cu Cu Cu Cu Cu Cu Cu Cu Cu Cu Cu Cu Cu Cu Cu Cu Cu Cu Cu Cu Cu Cu Cu Cu Cu Cu Cu Cu Cu Cu Cu Cu Cu Cu Cu Cu Cu Cu Cu Cu Cu Cu Cu Cu Cu Cu Cu Cu Cu Cu Cu Cu Cu Cu Cu Cu Cu Cu Cu Rh", "lowest_form_A": [[1.26, 0.0, 0.0], [3.79, -0.0, 0.0], [5.06, 2.19, 0.0], [5.06, -2.19, 0.0], [6.32, -0.0, 0.0], [7.58, 2.19, 0.0], [7.58, -2.19, 0.0], [8.85, 0.0, 0.0], [10.11, 2.19, 0.0], [10.11, -2.19, 0.0], [11.38, -0.0, 0.0], [13.91, -0.0, 0.0], [1.26, 1.46, 2.07], [2.52, 0.73, 4.13], [1.26, -0.01, 6.19], [2.52, 0.72, 10.39], [2.5, 0.73, 14.43], [1.26, 1.46, 16.5], [1.26, 0.0, 18.57], [2.52, 0.73, 20.64], [1.26, 1.46, 22.7], [3.79, 1.46, 2.07], [5.05, 0.73, 4.14], [3.78, 0.0, 6.21], [3.81, 1.46, 8.27], [5.04, 0.73, 10.33], [3.76, 0.01, 12.4], [5.04, 0.73, 14.46], [3.78, 1.46, 16.51], [3.79, 0.0, 18.57], [5.05, 0.73, 20.64], [3.79, 1.46, 22.7], [5.06, 3.65, 2.07], [6.32, 2.92, 4.14], [5.05, 2.19, 6.2], [5.04, 3.65, 8.27], [6.31, 2.92, 10.34], [5.04, 2.2, 12.39], [6.31, 2.93, 14.45], [5.05, 3.65, 16.52], [5.05, 2.19, 18.58], [6.32, 2.92, 20.64], [5.05, 3.65, 22.7], [5.05, -0.73, 2.07], [6.31, -1.46, 4.13], [5.05, -2.18, 6.2], [5.05, -0.73, 8.27], [6.32, -1.46, 10.33], [5.05, -2.18, 12.39], [6.32, -1.46, 14.46], [5.05, -0.73, 16.52], [5.05, -2.19, 18.58], [6.32, -1.46, 20.64], [5.05, -0.73, 22.7], [6.32, 1.46, 2.07], [7.58, 0.73, 4.14], [6.31, 0.01, 6.2], [6.31, 1.46, 8.27], [7.57, 0.75, 10.34], [6.31, 0.01, 12.39], [7.58, 0.75, 14.45], [6.31, 1.46, 16.52], [6.32, 0.0, 18.58], [7.58, 0.74, 20.64], [6.32, 1.46, 22.7], [7.58, 3.65, 2.07], [8.85, 2.92, 4.13], [7.58, 2.19, 6.2], [7.56, 3.63, 8.28], [8.84, 2.94, 10.35], [7.58, 2.22, 12.39], [8.84, 2.94, 14.43], [7.58, 3.65, 16.5], [7.58, 2.19, 18.57], [8.85, 2.92, 20.64], [7.58, 3.65, 22.7], [7.58, -0.73, 2.07], [8.85, -1.46, 4.13], [7.56, -2.18, 6.18], [7.56, -0.7, 8.27], [8.84, -1.44, 10.36], [7.58, -2.2, 12.4], [8.84, -1.46, 14.45], [7.58, -0.72, 16.51], [7.58, -2.18, 18.57], [8.84, -1.46, 20.64], [7.58, -0.73, 22.7], [8.85, 1.46, 2.07], [10.11, 0.73, 4.14], [8.84, 0.0, 6.2], [8.84, 1.47, 8.27], [10.1, 0.75, 10.33], [8.83, 0.02, 12.4], [10.1, 0.75, 14.46], [8.84, 1.47, 16.51], [8.84, 0.01, 18.58], [10.11, 0.73, 20.64], [8.85, 1.46, 22.7], [10.11, 3.65, 2.07], [11.37, 2.92, 4.14], [10.11, 2.19, 6.2], [10.12, 3.63, 8.28], [11.37, 2.92, 10.34], [10.09, 2.23, 12.39], [11.37, 2.93, 14.45], [10.11, 3.65, 16.5], [10.11, 2.19, 18.57], [11.37, 2.92, 20.64], [10.11, 3.65, 22.7], [10.11, -0.73, 2.07], [11.38, -1.46, 4.13], [10.12, -2.18, 6.18], [10.12, -0.7, 8.27], [11.36, -1.46, 10.33], [10.09, -2.2, 12.4], [11.36, -1.46, 14.46], [10.1, -0.72, 16.51], [10.11, -2.19, 18.57], [11.37, -1.46, 20.64], [10.11, -0.73, 22.7], [11.38, 1.46, 2.07], [12.64, 0.73, 4.13], [11.38, 0.01, 6.2], [11.37, 1.46, 8.27], [12.63, 0.73, 10.33], [11.36, 0.01, 12.39], [12.64, 0.73, 14.46], [11.38, 1.46, 16.52], [11.37, 0.0, 18.58], [12.64, 0.73, 20.64], [11.38, 1.46, 22.7], [13.9, 1.46, 2.07], [15.16, 0.73, 4.13], [13.9, 0.0, 6.2], [13.87, 1.46, 8.27], [15.16, 0.72, 10.39], [13.9, 0.01, 12.4], [15.17, 0.73, 14.43], [13.9, 1.46, 16.51], [13.9, 0.0, 18.57], [15.17, 0.73, 20.64], [13.9, 1.46, 22.7], [1.25, 1.46, 8.29]], "top_of_the_easiest_route_A": [[1.26, 0.0, 0.0], [3.79, 0.0, 0.0], [5.06, 2.19, 0.0], [5.06, -2.19, 0.0], [6.32, 0.0, 0.0], [7.58, 2.19, 0.0], [7.58, -2.19, 0.0], [8.85, 0.0, 0.0], [10.11, 2.19, 0.0], [10.11, -2.19, 0.0], [11.38, 0.0, 0.0], [13.91, 0.0, 0.0], [1.25, 1.45, 2.07], [2.5, 0.72, 4.14], [1.21, -0.02, 6.2], [1.21, 1.41, 8.3], [2.57, 0.76, 14.38], [1.32, 1.49, 16.49], [1.3, 0.03, 18.57], [2.55, 0.75, 20.64], [1.28, 1.47, 22.7], [3.78, 1.45, 2.07], [5.02, 0.71, 4.14], [3.74, -0.02, 6.22], [3.71, 1.42, 8.32], [4.98, 0.72, 10.36], [4.01, 0.02, 12.5], [5.13, 0.78, 14.5], [3.83, 1.49, 16.52], [3.83, 0.02, 18.57], [5.08, 0.75, 20.64], [3.8, 1.47, 22.7], [5.04, 3.64, 2.07], [6.28, 2.9, 4.13], [5.0, 2.16, 6.21], [4.98, 3.62, 8.27], [6.25, 2.89, 10.31], [5.12, 2.24, 12.42], [6.39, 2.97, 14.45], [5.11, 3.68, 16.53], [5.09, 2.21, 18.58], [6.34, 2.94, 20.64], [5.07, 3.66, 22.7], [5.04, -0.74, 2.07], [6.29, -1.48, 4.13], [5.0, -2.2, 6.18], [4.99, -0.75, 8.27], [6.27, -1.47, 10.31], [5.12, -2.16, 12.38], [6.38, -1.42, 14.44], [5.11, -0.7, 16.52], [5.1, -2.17, 18.58], [6.35, -1.44, 20.64], [5.07, -0.72, 22.7], [6.3, 1.45, 2.07], [7.55, 0.71, 4.12], [6.28, -0.03, 6.2], [6.25, 1.42, 8.27], [7.53, 0.66, 10.3], [6.42, 0.03, 12.4], [7.65, 0.79, 14.45], [6.37, 1.5, 16.53], [6.36, 0.03, 18.58], [7.61, 0.75, 20.64], [6.33, 1.47, 22.7], [7.57, 3.64, 2.07], [8.81, 2.91, 4.13], [7.52, 2.16, 6.18], [7.5, 3.61, 8.22], [8.72, 2.78, 10.21], [7.65, 2.27, 12.36], [8.91, 2.98, 14.41], [7.64, 3.69, 16.5], [7.62, 2.22, 18.58], [8.88, 2.94, 20.64], [7.6, 3.66, 22.7], [7.57, -0.74, 2.07], [8.82, -1.48, 4.13], [7.54, -2.22, 6.2], [7.54, -0.78, 8.26], [8.85, -1.55, 10.34], [7.68, -2.21, 12.37], [8.89, -1.41, 14.47], [7.63, -0.69, 16.51], [7.63, -2.16, 18.57], [8.87, -1.44, 20.64], [7.6, -0.72, 22.7], [8.83, 1.45, 2.07], [10.08, 0.72, 4.13], [8.8, -0.03, 6.18], [8.78, 1.4, 8.21], [10.07, 0.71, 10.31], [8.89, 0.06, 12.38], [10.17, 0.78, 14.44], [8.9, 1.51, 16.5], [8.88, 0.04, 18.58], [10.14, 0.75, 20.64], [8.86, 1.47, 22.7], [10.1, 3.64, 2.07], [11.34, 2.91, 4.13], [10.06, 2.18, 6.2], [10.04, 3.65, 8.3], [11.29, 2.98, 10.34], [10.13, 2.3, 12.37], [11.43, 2.94, 14.46], [10.16, 3.69, 16.49], [10.15, 2.22, 18.57], [11.4, 2.94, 20.64], [10.12, 3.66, 22.7], [10.1, -0.74, 2.07], [11.34, -1.48, 4.14], [10.06, -2.22, 6.22], [10.06, -0.76, 8.27], [11.32, -1.5, 10.36], [10.23, -1.99, 12.49], [11.45, -1.4, 14.5], [10.16, -0.69, 16.52], [10.15, -2.16, 18.57], [11.4, -1.44, 20.64], [10.12, -0.72, 22.7], [11.36, 1.45, 2.07], [12.6, 0.72, 4.12], [11.32, -0.01, 6.2], [11.3, 1.46, 8.26], [12.54, 0.74, 10.3], [11.44, 0.1, 12.4], [12.72, 0.77, 14.45], [11.43, 1.49, 16.51], [11.41, 0.03, 18.58], [12.67, 0.75, 20.64], [11.39, 1.47, 22.7], [13.89, 1.45, 2.07], [15.14, 0.71, 4.13], [13.84, -0.03, 6.18], [13.81, 1.44, 8.21], [14.98, 0.71, 10.21], [13.99, 0.04, 12.36], [15.25, 0.76, 14.41], [13.97, 1.49, 16.5], [13.95, 0.03, 18.58], [15.2, 0.75, 20.64], [13.92, 1.47, 22.7], [1.9, 0.38, 11.36]]}, "run_times": ["search for forms and paths on the learned potential PET-MAD, 12 runs (107 to 144 atoms): 2 to 3,417 s each on 8 vCPUs (AMD EPYC, Intel Xeon).", "search for forms and paths on the learned potential PET-MAD, 2 runs (143 to 145 atoms): 275 to 7,376 s each on 16 vCPUs (AMD EPYC).", "force constants on the learned potential PET-MAD, from which DFT's optimiser starts, 10 runs (143 to 144 atoms): 48 to 199 s each on 8 vCPUs (AMD EPYC, Intel Xeon).", "r²SCAN relaxations of forms, paths and saddles in the DFT code, 11 runs (143 to 144 atoms): 10 to 61 s each on one H100.", "r²SCAN single point, with a search for lower electronic states, in the DFT code, 12 runs (107 to 144 atoms): 34 to 61 s each on one H100.", "PBEsol stresses of the perfect crystal, for its lattice, in the DFT code (1 atoms): 4 s on 16 vCPUs (AMD EPYC).", "PBEsol single point, with a search for lower electronic states, in the DFT code, 4 runs (143 to 144 atoms): 24 to 30 s each on one H100.", "RPBE stresses of the perfect crystal, for its lattice, in the DFT code (1 atoms): 5 s on 16 vCPUs (AMD EPYC).", "RPBE single point, with a search for lower electronic states, in the DFT code, 4 runs (143 to 144 atoms): 26 to 32 s each on one H100.", "r²SCAN single point, with a search for lower electronic states, in the DFT code, 2 runs (108 to 144 atoms): 371 to 880 s each on 16 vCPUs (AMD EPYC).", "PBEsol single point, with a search for lower electronic states, in the DFT code (144 atoms): 567 s on 16 vCPUs (AMD EPYC).", "RPBE single point, with a search for lower electronic states, in the DFT code (144 atoms): 441 s on 16 vCPUs (AMD EPYC).", "r²SCAN relaxations of forms, paths and saddles in the DFT code, 7 runs (107 to 108 atoms): 177 to 686 s each on 8 vCPUs (AMD EPYC 9755).", "PBEsol single point, with a search for lower electronic states, in the DFT code, 5 runs (107 to 108 atoms): 311 to 876 s each on 8 vCPUs (AMD EPYC, AMD EPYC 9755).", "RPBE single point, with a search for lower electronic states, in the DFT code, 5 runs (107 to 108 atoms): 339 to 946 s each on 8 vCPUs (AMD EPYC, AMD EPYC 9755)."]}